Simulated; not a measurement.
{"formula": "DyCoSi", "space_group": "Pnma", "property": "altermagnetism and spin splitting", "method": {"name": "r²SCAN", "program": "Our DFT code and BoltzTraP2 26.3.1", "known_error": "Its classing of a given order agreed with a second analysis for all 137 antiferromagnets in our tests, and r²SCAN overstated the largest splitting by 40% in the one metal that we set against photoemission (Yang et al., arXiv:2405.12575)."}, "notes": ["A mean splitting is over a k-mesh with points where symmetry allows no splitting, which in our tests made it typically 5% too low, and can hide most of a small one.", "The class leaves out the moments of the 4f electrons that are held in the core, and so holds only while those have no order of their own.", "The remaining notes are on the crystal's structure and ground state.", "A real form can lie above another if it is made at high pressure or temperature. DFT can also misrank two forms, as r²SCAN puts rutile above anatase, and hcp Co above bcc.", "Dy is calculated as trivalent, with its 4f electrons held in the core, so their moment and levels are left out. Its PAW file is pslibrary's, regenerated with an added f projector that was set by agreement with VASP.", "r²SCAN puts the magnetic metals Cr, Fe and Co too low in energy beside many of their compounds, so one that has been made can seem unstable, most of all where that element is among its competing phases.", "r²SCAN can give a metal moments that are too large, or that the real one lacks, and can choose the wrong order."], "caution": "The crystal's structure or ground state is in some doubt; see the notes after the results.", "values": {"is_altermagnet_without_4f_moments": true, "largest_spin_moment_within_a_sphere_without_4f_moments_μB": 1.01, "wave_type": "d", "mean_splitting_in_the_top_1_eV_of_filled_states_eV": 0.044, "mean_splitting_in_the_bottom_1_eV_of_empty_states_eV": 0.072, "largest_splitting_in_those_filled_states_eV": 0.257, "largest_spin_polarisation_of_a_current_percent": 14, "is_clearly_below_other_sorts_of_order": null, "best_other_order_less_best_altermagnet_meV_per_magnetic_atom": 22}, "structure": {"cell": {"a": 6.932, "b": 4.217, "c": 6.779}, "sites": [["Dy", "4c", 0.0233, 0.25, 0.1888], ["Co", "4c", 0.3516, 0.25, 0.9313], ["Si", "4c", 0.1927, 0.25, 0.6073]], "relaxed_in": "r²SCAN", "starting_structure": "a measured one from the Crystallography Open Database"}, "ground_state": {"method": "r²SCAN", "program": "our DFT code", "energy_above_hull_meV_per_atom": 42, "magnetic_order_without_4f_moments": "antiferromagnetic"}, "notes_on_the_results": {"notes": ["In the calculated order, spins are parallel out to 4.22 Å, and opposed in all of the Co–Co pairs at 4.23 Å and in all at 4.25 Å. The real crystal's pattern can be another.", "It is an altermagnet, of d-wave type. No translation or inversion takes one spin's atoms to the other's, but a twofold screw rotation does. So the two spins' bands are split, with a sign that changes across two surfaces through Γ. Of the orders that were searched, the best that isn't an altermagnet lies 22 meV per Co higher. That compares the best order of each sort on the structure and k-points of the search's rougher runs, and so leaves out what each gains by relaxing. An order that alternates from cell to cell is no altermagnet. For each of the 7 distinct ways to double the cell, the one that is most like this order was also run, with no atom moved from this order's own relaxed structure. The lowest of those, which alternates across the (011) planes, lies 22 meV per Co higher. The energy that is given for the best other order counts the lowest of the doubled cells too.", "The splittings leave out spin–orbit coupling, and are between each band and the same band of the other spin at its k-point. The largest splitting found in the top 1 eV of the filled states is 0.26 eV, between −0.05 and +0.20 eV from the Fermi level, at a point near k = (0.31, 0.5, 0.3). Bands are paired in order of energy, which understates a splitting where they cross. By BoltzTraP2, at 300 K and with one relaxation time for both spins, a current is polarised by up to 14%, one way roughly along [1 0 1] and the other way roughly along [1 0 −1]. Here k is in the reciprocal axes of the conventional cell.", "The remaining notes are on the crystal's structure and ground state.", "The crystal lies 42 meV per atom above another structure of this formula, one built by analogy with a form of TbCoSi, in space group P4/nmm."]}, "run_times": {"this_property": ["BoltzTraP2, band interpolation and Boltzmann transport for one spin (12 atoms, 6 bands, 287 irreducible k-points): 2 s on 16 vCPUs (AMD EPYC).", "Our DFT code, r²SCAN single point, 8 runs (spin-polarised): from 16 s (12 atoms, 192 k-points) to 42 s (24 atoms, 96 k-points) on 16 vCPUs (AMD EPYC), summing to 4.1 min.", "Together these used 66 vCPU-minutes."]}}